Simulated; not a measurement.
{"formula": "Sr3Mg2In", "space_group": "P-3m1", "property": "plasma frequency and Fermi velocity", "method": {"name": "r²SCAN", "program": "The DFT code and BoltzTraP2 26.3.1", "known_error": "In our tests on 28 metals, its plasma frequencies missed the measured ones by 13% in the median and were mostly too high, most of all in the magnets Fe and FeSn, at 1.7 and 2.6 times the measured."}, "notes": ["BoltzTraP2 interpolated the bands from 3297 irreducible k-points. The sums over the Fermi surface are at 300 K, without spin–orbit coupling. The plasma frequency is Drude's, unscreened. All electrons are taken to have one mean free path λ, which isn't calculated. Correlations that make electrons heavier are left out."], "values": {"plasma_frequency_eV": 3.19, "rms_fermi_velocity_1e5_m_per_s": 4.6, "resistivity_times_mean_free_path_1e-16_ohm_m2": 25.0, "lowest_plasma_frequency_eV": 3.17, "highest_plasma_frequency_eV": 3.22, "resistivity_times_mean_free_path_along_best_axis_1e-16_ohm_m2": 24.6, "resistivity_times_mean_free_path_along_worst_axis_1e-16_ohm_m2": 25.2}, "structure": {"cell": {"a": 5.836, "c": 14.35}, "sites": [["Sr", "2c", 0, 0, 0.2441], ["Sr", "2d", "1/3", "2/3", 0.0829], ["Sr", "2d", "1/3", "2/3", 0.5893], ["Mg", "1a", 0, 0, 0], ["Mg", "1b", 0, 0, 0.5], ["Mg", "2d", "1/3", "2/3", 0.3356], ["In", "2d", "1/3", "2/3", 0.8341]], "relaxed_in": "r²SCAN", "starting_structure": "a calculated one from the Alexandria database"}, "ground_state": {"method": "r²SCAN", "program": "dft", "energy_above_hull_meV_per_atom": 46, "magnetic_order": "none"}, "notes_on_the_results": {"notes": ["The plasma frequency is 3.17 eV in the ab plane and 3.22 along c, with a root mean square of 3.19. On their own k-mesh, these sums have 0.65 states per eV and atom at the Fermi level.", "The resistivity times λ is 25.2 × 10⁻¹⁶ Ω m² in the ab plane and 24.6 along c, with a harmonic mean of 25.0."]}, "run_times": {"this_property": ["r²SCAN single point with band energies, 12 runs (12 atoms, 144 k-points): from 9 s (bands at 31 k-points) to 68 s (bands at 1,648 k-points) on 16 vCPUs (AMD EPYC), summing to 7.1 min.", "BoltzTraP2, band interpolation and Boltzmann transport, 5 runs (12 atoms, 6 bands): from 3 s (31 irreducible k-points) to 12 s (1,103 irreducible k-points) on 4 vCPUs (AMD EPYC), summing to 25 s.", "BoltzTraP2, band interpolation and Boltzmann transport (12 atoms, 6 bands, 3,297 irreducible k-points): 61 s on 32 vCPUs (AMD EPYC).", "Together these used 2.5 vCPU-hours."]}}